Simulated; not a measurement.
{"formula": "Tl2Te3", "space_group": "Cc", "property": "spin–orbit splittings at the band edges", "method": {"name": "r²SCAN with spin–orbit coupling", "program": "dft", "known_error": "In our tests on 11 semiconductors with no atom heavier than tellurium, r²SCAN's split-off energies were typically 5% under the measured ones (in Carrier and Wei, arXiv:cond-mat/0403409), while its gaps are usually too narrow, and its spin splittings have had only one test against measurement (Sakano et al., arXiv:1205.3005)."}, "notes": ["The bands, and so the gap, were made self-consistent with spin–orbit coupling, with no atom moved.", "Coordinates of k are in the reciprocal axes of the conventional cell.", "The remaining notes are on the crystal's structure and ground state.", "Without spin–orbit coupling, a narrow gap in r²SCAN+rVV10 of a compound of Sb, Te, Hg or Tl can be too wide as well as too narrow.", "With spin–orbit coupling a gap in r²SCAN+rVV10 is usually too narrow, so it needn't be nearer the real one than the gap without."], "caution": "Some of these results are doubtful; see the notes after them.", "values": {"r²SCAN_gap_without_the_coupling_eV": 0.52, "r²SCAN_gap_with_the_coupling_eV": 0.34, "valence_top_at": "near k = (0.42, 0, −0.58)", "conduction_bottom_at": "near k = (0, 0.41, 0)", "valence_spin_splitting_meV": 170, "conduction_spin_splitting_meV": 120}, "measured": ["Measured on Tl2Te3 (C2/c): band gap 0.68 eV.", "Measured on Tl2Te3 (C2/c): band gap 0.7 eV (single crystal, conductivity and Hall effect).", "Measured on Tl2Te3 (C2/c): band gap 0.7 eV."], "structure": {"cell": {"a": 12.005, "b": 6.732, "c": 10.298, "beta": 123}, "sites": [["Tl", "4a", 0, 0.0127, 0], ["Tl", "4a", 0.0747, 0.4112, 0.7403], ["Te", "4a", 0.266, 0.2326, 0.5206], ["Te", "4a", 0.2852, 0.3537, 0.1375], ["Te", "4a", 0.3308, 0.0511, 0.8013]], "relaxed_in": "r²SCAN+rVV10", "starting_structure": "a calculated one from the Materials Project"}, "ground_state": {"method": "r²SCAN+rVV10", "program": "dft", "energy_above_hull_meV_per_atom": 43, "magnetic_order": "none"}, "notes_on_the_results": {"notes": ["In so narrow a gap the coupling may have inverted the bands, which this calculation doesn't check.", "Without the coupling, neither edge is a threefold level that lies clear of the other bands, so no split-off energy is given.", "Spins at the valence edge: the band's two branches lie 170 meV apart, with their spins along [0 1 0]. The edge is a valley away from the k-points at which time reversal makes them meet, so it has no linear coefficient. Of such points the band comes nearest to the edge at the zone-boundary point k = (0.5, 0.5, 0), 309 meV lower, near which its branches part by 2αk, with α of 0.39 eV Å along [3 3 1], 0.24 roughly along [1 −3 0], and next to nothing at right angles to both.", "Spins at the conduction edge: the band's two branches lie 121 meV apart, with their spins along [2 0 1]. The edge is a valley away from the k-points at which time reversal makes them meet, so it has no linear coefficient. Of such points the band comes nearest to the edge at the zone-boundary point k = (0.5, 0.5, −0.5), 347 meV higher, near which its branches part by 2αk, with α of 0.61 eV Å roughly along [1 3 0], 0.18 roughly along [1 −2 −3], and next to nothing at right angles to both.", "The remaining notes are on the crystal's structure and ground state.", "The crystal lies 43 meV per atom above another structure of this formula, one from the Materials Project in space group C2/c."]}, "run_times": {"this_property": ["r²SCAN single point, 2 runs (10 atoms): 9 s (36 k-points) and 28 s (108 k-points) on 4 vCPUs (Intel Xeon 6975P-C).", "r²SCAN single point with band energies, 4 runs (10 atoms, 60 k-points): from 19 s (bands at 35 k-points) to 70 s (bands at 115 k-points) on 4 vCPUs, summing to 2.4 min.", "r²SCAN+SOC single point with band energies (10 atoms, 48 k-points, with a search for the band edges over many further k-points): 74 s on 16 vCPUs (AMD EPYC).", "Together these used 32 vCPU-minutes."]}}